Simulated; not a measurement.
{"formula": "RbBrF6", "space_group": "R-3m", "property": "band gap", "method": {"name": "HSE06, without phonons or spin–orbit coupling, but for the values that name the coupling", "program": "dft", "known_error": "In our tests on ten ionic halides to which it gave 4 to 6 eV, HSE06 was 1.1 to 2.6 eV narrower than the measured band gap."}, "notes": ["HSE06's band edges were sought on its k-mesh, at points where the ground state's bands lie at or near their edges, and where its own levels pointed to a narrower gap. So a place that symmetry doesn't fix is usually taken from those bands, and is only rough.", "The change that spin–orbit coupling makes to the gap is from HSE06 made self-consistent with it.", "Coordinates of k are in the reciprocal axes of the conventional cell."], "values": {"band_gap_eV": 5.16, "gap_type": "indirect", "valence_top_at": "near k = (0, 0, 0.88)", "conduction_bottom_at": "zone-boundary point k = (0.5, 0, 0.5)", "least_direct_gap_eV": 5.2, "least_direct_gap_at": "near k = (0, 0.11, 0.81)", "band_gap_with_spin_orbit_eV": 4.93, "conduction_bottom_with_spin_orbit_at": "near k = (0, 0.01, 0.72)", "least_direct_gap_with_spin_orbit_eV": 4.96}, "structure": {"cell": {"a": 7.761, "c": 7.575}, "sites": [["Rb", "3a", 0, 0, 0], ["Br", "3b", 0, 0, 0.5], ["F", "18h", 0.1127, 0.8873, 0.6469]], "relaxed_in": "r²SCAN", "starting_structure": "a calculated one from the Materials Cloud three-dimensional crystals database, as copied in the data set Massive Atomic Diversity"}, "ground_state": {"method": "r²SCAN", "program": "dft", "energy_above_hull_meV_per_atom": 0, "band_gap_eV": 4.23, "magnetic_order": "none"}, "run_times": {"this_property": ["HSE06 single point with band energies (8 atoms, 54 k-points, bands at 6 k-points): 7 s on 16 vCPUs (AMD EPYC).", "r²SCAN+SOC single point with band energies (8 atoms, 54 k-points, with a search for the band edges over many further k-points): 6 s on 16 vCPUs (AMD EPYC).", "HSE06+SOC single point with band energies (8 atoms, 54 k-points, bands at 5 k-points): 54 s on 16 vCPUs (AMD EPYC).", "Together these used 18 vCPU-minutes."]}}